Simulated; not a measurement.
{"formula": "MnNiRh6", "space_group": "P4/mmm", "property": "plasma frequency and Fermi velocity", "method": {"name": "r²SCAN", "program": "The DFT code and BoltzTraP2 26.3.1", "known_error": "In our tests on 28 metals, its plasma frequencies missed the measured ones by 13% in the median and were mostly too high, most of all in the magnets Fe and FeSn, at 1.7 and 2.6 times the measured."}, "notes": ["BoltzTraP2 interpolated the bands from 10950 irreducible k-points. The sums over the Fermi surface are at 300 K, without spin–orbit coupling. The plasma frequency is Drude's, unscreened. All electrons are taken to have one mean free path λ, which isn't calculated. Correlations that make electrons heavier are left out.", "These are the figures of the magnetic order that is given, and can change much with that order.", "The remaining notes are on the crystal's structure and ground state.", "r²SCAN can give a metal moments that are too large, or that the real one lacks, and can choose the wrong order."], "values": {"plasma_frequency_eV": 4.92, "rms_fermi_velocity_1e5_m_per_s": 3.18, "resistivity_times_mean_free_path_1e-16_ohm_m2": 7.41, "lowest_plasma_frequency_eV": 4.54, "highest_plasma_frequency_eV": 5.1, "resistivity_times_mean_free_path_along_best_axis_1e-16_ohm_m2": 6.99, "resistivity_times_mean_free_path_along_worst_axis_1e-16_ohm_m2": 8.42}, "structure": {"cell": {"a": 5.334, "c": 3.765}, "sites": [["Mn", "1a", 0, 0, 0], ["Ni", "1c", 0.5, 0.5, 0], ["Rh", "2f", 0, 0.5, 0], ["Rh", "4k", 0.2528, 0.2528, 0.5]], "relaxed_in": "r²SCAN", "starting_structure": "a calculated one from the Alexandria database"}, "ground_state": {"method": "r²SCAN", "program": "dft", "energy_above_hull_meV_per_atom": 36, "magnetic_order": "antiferromagnetic"}, "notes_on_the_results": {"notes": ["The plasma frequency is 5.10 eV in the ab plane and 4.54 along c, with a root mean square of 4.92. On their own k-mesh, these sums have 1.23 states per eV and atom at the Fermi level.", "The resistivity times λ is 6.99 × 10⁻¹⁶ Ω m² in the ab plane and 8.42 along c, with a harmonic mean of 7.41."]}, "run_times": {"this_property": ["r²SCAN single point with band energies, 74 runs (16 atoms, 400 k-points, spin-polarised): from 23 s (bands at 48 k-points) to 79 s (bands at 296 k-points) on 16 vCPUs (AMD EPYC), summing to 73 min.", "BoltzTraP2, band interpolation and Boltzmann transport, 5 runs (16 atoms): from 6 s (36 bands, 48 irreducible k-points) to 38 s (38 bands, 1,521 irreducible k-points) on 4 vCPUs (AMD EPYC), summing to 74 s.", "BoltzTraP2, band interpolation and Boltzmann transport, 2 runs (16 atoms, 38 bands): 2.2 min (4,059 irreducible k-points) and 11 min (10,950 irreducible k-points) on 32 vCPUs (AMD EPYC).", "Together these used 27 vCPU-hours."]}}